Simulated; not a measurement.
{"formula": "Bi2O2(SeO3)", "space_group": "Aem2", "property": "relaxed structure and formation energy", "method": {"name": "r²SCAN+rVV10", "program": "dft", "known_error": "On layered crystals in our tests, it missed measured formation enthalpies by 0.08 eV per atom and volumes by 1.9% on average. Its competing phases and elements may have used one too. Put on one zero, their energies agreed within 0.13 meV per atom in nine of ten, but about one magnetic run in fifty ended in another state."}, "notes": ["A learned potential took the relaxation's first steps, and DFT finished it. No distortion of lower symmetry was looked for, except any that an order of spins or orbitals brings, so the crystal may be unstable against one.", "The values with spin–orbit coupling rest on a further run, with no atom moved. All the others leave it out. In our tests on four compounds of Pb, formation energies lay 0.12 eV per atom below measured enthalpies on average without the coupling, and 0.03 below with it.", "The hull is built from a list of measured and predicted phases of these elements, in the same method. Most of those were relaxed by a learned potential and then loosely by DFT, which in a few left the potential's cell as it was.", "Without spin–orbit coupling, which lowers free atoms of Tl, Pb, Bi and Po, the cohesive energy is too high.", "A label such as Bi1 counts that element's sites, in the structure's order.", "The formation energy is relative to rhombohedral Bi, trigonal Se and O₂ molecules.", "Our list of phases has no other structure of this formula, so none was compared.", "Without spin–orbit coupling, a wide gap in r²SCAN+rVV10 of an oxide of Bi is typically within about 10% of the measured edge of absorption.", "With spin–orbit coupling a gap in r²SCAN+rVV10 is usually too narrow, so it needn't be nearer the real one than the gap without."], "caution": "Some of these results are doubtful; see the notes after them.", "structure": {"cell": {"a": 11.324, "b": 16.244, "c": 5.475}, "sites": [["Bi", "4c", 0.1193, 0.25, 0], ["Bi", "4c", 0.379, 0.25, 0.4682], ["Bi", "8d", 0.1113, 0.0851, 0.4653], ["Se", "8d", 0.3599, 0.0852, 0.9533], ["O", "4a", 0, 0, 0.2499], ["O", "4c", 0.2045, 0.25, 0.3635], ["O", "8d", 0.0109, 0.1625, 0.1958], ["O", "8d", 0.2301, 0.0548, 0.0796], ["O", "8d", 0.3029, 0.1565, 0.7525], ["O", "8d", 0.4221, 0.1452, 0.1732]], "relaxed_in": "r²SCAN+rVV10", "before_relaxation": {"source": "a measured one from the Crystallography Open Database", "space_group": "Aem2", "cell": {"a": 11.425, "b": 16.244, "c": 5.487}, "sites": [["Bi", "4c", 0.1211, 0.25, 0], ["Bi", "4c", 0.3767, 0.25, 0.4642], ["Bi", "8d", 0.1106, 0.0854, 0.4611], ["Se", "8d", 0.3582, 0.0867, 0.9544], ["O", "4a", 0, 0, 0.2511], ["O", "4c", 0.2027, 0.25, 0.3631], ["O", "8d", 0.0123, 0.1619, 0.1891], ["O", "8d", 0.2312, 0.0565, 0.0801], ["O", "8d", 0.3046, 0.155, 0.7471], ["O", "8d", 0.4191, 0.1487, 0.1661]]}}, "values": {"formation_energy_eV_per_atom": -1.257, "energy_above_hull_meV_per_atom": 0, "cohesive_energy_eV_per_atom": 4.01, "band_gap_eV": 3.32, "gap_is_direct": true, "least_direct_gap_eV": 3.32, "density_g_per_cm3": 7.61, "volume_Å3_per_atom": 15.74, "magnetic_order": "none", "formation_energy_with_spin_orbit_eV_per_atom": -1.14, "band_gap_with_spin_orbit_eV": 2.98, "least_direct_gap_with_spin_orbit_eV": 3.03, "dimensions_of_bonding": 2, "is_polar": true, "nearest_neighbours_Å": {"Se–O": 1.7, "Bi–O": 2.06}, "neighbours": {"Bi1": "7 O (3 at 2.16 to 2.21 and 4 at 2.64 to 2.91 Å) [2 more O at 3.44 Å]", "Bi2": "5 O (1 at 2.06, 2 at 2.34 and 2 at 2.40 Å) [2 more O at 3.04 Å]", "Bi3": "8 O at 2.21 to 2.93 Å", "Se": "3 O (2 at 1.70 and 1 at 1.72 Å) [SeO₃ trigonal pyramid]", "O1": "4 Bi (2 at 2.21 and 2 at 2.43 Å)", "O2": "4 Bi (1 at 2.06, 1 at 2.21 and 2 at 2.93 Å, the nearest two 132° apart)", "O3": "4 Bi (3 at 2.16 to 2.26 and 1 at 2.64 Å)", "O4": "1 Se at 1.70 Å and 2 Bi at 2.55 and 2.71 Å", "O5": "1 Se at 1.72 Å and 3 Bi (1 at 2.34, 1 at 2.91 and 1 at 2.92 Å)", "O6": "1 Se at 1.70 Å and 1 Bi at 2.40 Å (Se–O–Bi 143°)"}, "shortest_distances_of_other_pairs_Å": {"Bi–Bi": 3.7}, "lowest_mixture_of_other_formulas": [{"formula": "Bi2(SeO3)3", "space_group": "P2_1/c", "share_of_atoms": 0.583, "formation_energy_eV_per_atom": -1.105, "structure_is_from": "the Materials Project"}, {"formula": "Bi2O3", "space_group": "P2_1/c", "share_of_atoms": 0.417, "formation_energy_eV_per_atom": -1.346, "structure_is_from": "the Materials Project"}], "energy_above_that_mixture_meV_per_atom": -52}, "measured": ["Measured at an unlisted temperature: a = 11.425 Å, b = 16.244 Å and c = 5.487 Å (Rademacher et al., Zeitschrift für Kristallographie - New Crystal Structures 216, 29, 2001; COD 8100904). The relaxed volume is 1.1% smaller. In the measured cell, the relaxed fractional coordinates put every atom within 0.07 Å of its measured place.", "Measured: formation enthalpy -902.5 kJ/mol (298.15 K, determinations scatter widely, none recommended, solution calorimetry).", "Measured: formation enthalpy -902.5 kJ/mol, or -1.169 eV/atom (polycrystal, 298.15 K, solution calorimetry).", "Measured: formation enthalpy -884.5 kJ/mol (polycrystal, 298.15 K, decomposition equilibrium).", "Measured: volume 15.91 Å³/atom (293 K, diffraction)."], "notes_on_the_results": {"notes": ["Through its 7 O, Bi1 shares edges with 9 Bi, and corners with 1 Bi and 2 Se. Through its 5 O, Bi2 shares edges with 3 Bi, and corners with 1 Bi (Bi–O–Bi 132°) and 4 Se. Through its 8 O, Bi3 shares edges with 9 Bi, and corners with 1 Bi and 3 Se. Through its 3 O, Se shares corners with 6 Bi.", "The strongest bonds, judged by their lengths, form layers, and the shortest contact between those is Bi–O at 3.04 Å.", "The relaxed crystal is itself among the listed phases, one from the Materials Project, and the Materials Project or the COD lists a sample in its space group.", "No moments survive from a start with parallel spins.", "The band gap is direct, at the zone-boundary point k = (0.5, 1, 0). Here k is in the reciprocal axes of the conventional cell.", "Its band edges weren't searched for again with spin–orbit coupling, so its gap with that may be too wide."]}, "run_times": {"relaxation_and_ground_state": ["The learned potential PET-MAD, first guess at the structure, which DFT may not use (32 atoms): 16 s on 4 vCPUs (AMD EPYC).", "r²SCAN+rVV10 single point, 2 runs (32 atoms): 24 s (12 k-points) and 40 s (16 k-points, spin-polarised) on 4 vCPUs.", "r²SCAN+rVV10 relaxation (32 atoms, 16 k-points, 12 steps): 2.0 min on 4 vCPUs (Intel Xeon 6975P-C).", "r²SCAN+rVV10 relaxation (32 atoms, 96 k-points, 2 steps): 33 s on 16 vCPUs (Intel Xeon).", "r²SCAN+rVV10 single point with band energies, 3 runs (32 atoms, 24 k-points): from 58 s (bands at 15 k-points) to 99 s (bands at 50 k-points) on 4 vCPUs (Intel Xeon), summing to 4.1 min.", "r²SCAN+rVV10+SOC single point with band energies (32 atoms, 12 k-points, bands at 11 k-points): 93 s on 4 vCPUs (Intel Xeon 6975P-C).", "Together these used 45 vCPU-minutes."]}}